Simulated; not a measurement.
{"material": "amorphous La₀.₇Si₀.₃O₁.₆₅ on Si", "family": "amorphous oxides melted in DFT on cubic channels", "design": {"channel": "Si", "host": "La", "guest": "Si", "share": 0.3, "nitrogen": 0}, "what": "one periodic stack of amorphous La₀.₇Si₀.₃O₁.₆₅ and Si(001), with two interfaces", "formula": "La28O82Si100", "method": "A stack is periodic, with two abrupt interfaces on Si(001), and has no native oxide, interlayer, hydrogen or fixed charge. The insulator has just enough extra anions to take the electrons of the faces' cut bonds. The insulator was first melted and quenched between the faces by the learned potential PET-MAD. It was melted again by Langevin dynamics in r²SCAN (420 eV, Γ point, steps of 3 fs, every mass set to 25 u), for 3.6 ps at 4500 K, and cooled over 8.1 ps. The channel was held as the potential had left it, and its outer three planes were freed below 1100 K. Then r²SCAN relaxed it for up to about eight steps at one k-point, with the channel's inner planes held, and lined up the two sides by the potentials at their atoms. The insulator's edges are medians over 6 cells of the glass alone, which PET-MAD quenched and r²SCAN relaxed. They are from PBE0 with 1/ε∞ of exact exchange, in one snapshot of PET-MAD's zero-point and 300 K vibrations. The channel's edges are HSE06's at r²SCAN's lattice, with the valence edge raised as spin–orbit coupling raises r²SCAN's. The code is our DFT code, but for the channel's lattice and spin–orbit shift and the glass's ε∞, which are VASP's.", "check_against_measurements": {"summary": "This method failed its check, on eight pairs whose measured values were already known, all by internal photoemission in one group. The insulator's conduction edge over the channel's valence edge was 0.46 eV off about its mean miss (root mean square), where 0.35 was asked. The same stacks gave about 0.6 without the DFT melt, and one value for every pair would give 0.22. The edge lay 0.4 eV too low on silicon, on average, with ZrO₂'s 0.9 eV too low, and 0.4 eV too high on Ge and GaAs. Barriers for holes weren't scored. The channel's gap, which the barrier for electrons subtracts, is unchecked, as are the density, the permittivity and the bonds.", "properties": {}}, "caveats": ["The channel's faces keep much of the shape that the potential gave them. In trials, about three quarters of silicon's bonds to the insulator outlasted the DFT melt, and a third of Ge's and GaAs's. A silica-rich glass may melt only in part, as half or more of a silica layer's bonds outlasted it too.", "A stack has a gap if r²SCAN gives it over 0.3 eV at its one k-point. The others are averaged in, and the mean is unsound if they are the majority.", "By our own rule, a cell is partly crystallised if its cations' strongest Bragg peak is over half a perfect crystal's. Glassy ones have 0.15 to 0.4 of it, and some lie between.", "The hybrid's gaps of these glasses can miss those of real films by about 2 eV either way. Silica's is 9.9 eV against a measured 8.9 (Afanas'ev and Stesmans, 2000)."], "against_photoemission": "This very pair wasn't compared. In the check's AlLaO₃ on Si, the insulator's conduction edge over the channel's valence edge is within 0.1 eV of one group's measured value, and the barrier for holes is 0.42 eV above what follows from that group's gap of the insulator. In the check's LaLuO₃ on Si, without the DFT melt, the insulator's conduction edge over the channel's valence edge is 0.12 eV below one group's measured value, and the barrier for holes is 0.21 eV above what follows from that group's gap of the insulator. In the check's LaScO₃ on Si, without the DFT melt, the insulator's conduction edge over the channel's valence edge is 0.18 eV below one group's measured value, and the barrier for holes is within 0.1 eV of what follows from that group's gap of the insulator. This design may miss by another amount.", "this_stack": {"electron_barrier_ev": 2.29, "hole_barrier_ev": 2.632, "r2scan_gap_at_one_k_point_ev": 1.149}, "mean_of_all_stacks": {"electron_barrier_ev": 2.046, "hole_barrier_ev": 2.876, "percent_with_a_gap": 100.0}, "partly_crystallised": false, "strongest_bragg_peak_of_the_cations": 0.368, "mean_atom_of_the_channel_faces": {"bonds_to_insulator_anions": 2.0, "bonds_to_insulator_cations": 0.0, "bonds_along_the_face": 0.0, "share_with_under_four_bonds": 0.0}, "largest_force_left_ev_angstrom": 0.066, "without_the_dft_melt": {"electron_barrier_ev": 1.993, "hole_barrier_ev": 2.924}, "share_of_face_bonds_that_outlasted_the_dft_melt": 0.75, "share_of_insulator_bonds_that_outlasted_it": 0.32, "oxygen_oxygen_bonds": 0, "structure_from_learned_potential": {"lattice_angstrom": [[10.88, 0.0, 0.0], [0.0, 10.88, 0.0], [0.0, 0.0, 31.016]], "sites_fractional": [["Si", 0.0195, 0.0137, 0.439], ["Si", 0.2344, 0.2169, 0.4409], ["Si", 0.9764, 0.4756, 0.4384], ["Si", 0.2744, 0.774, 0.4332], ["Si", 0.4877, 0.9756, 0.441], ["Si", 0.7595, 0.2666, 0.4406], ["Si", 0.5162, 0.5156, 0.4405], ["Si", 0.7269, 0.7292, 0.4377], ["Si", 0.1267, 0.3674, 0.3976], ["Si", 0.3788, 0.1187, 0.3966], ["Si", 0.126, 0.8785, 0.3931], ["Si", 0.3771, 0.6213, 0.3945], ["Si", 0.6231, 0.3751, 0.3958], ["Si", 0.8737, 0.1246, 0.3974], ["Si", 0.6252, 0.8733, 0.3945], ["Si", 0.8741, 0.6227, 0.3955], ["Si", 0.9984, 0.2486, 0.3519], ["Si", 0.2527, 0.0016, 0.3501], ["Si", 0.9994, 0.7493, 0.3516], ["Si", 0.2478, 0.4968, 0.3523], ["Si", 0.4987, 0.2491, 0.3523], ["Si", 0.7512, 0.0004, 0.352], ["Si", 0.4999, 0.7489, 0.3503], ["Si", 0.7485, 0.499, 0.3509], ["Si", 0.125, 0.125, 0.3069], ["Si", 0.375, 0.375, 0.3069], ["Si", 0.125, 0.625, 0.3069], ["Si", 0.375, 0.875, 0.3069], ["Si", 0.625, 0.125, 0.3069], ["Si", 0.875, 0.375, 0.3069], ["Si", 0.625, 0.625, 0.3069], ["Si", 0.875, 0.875, 0.3069], ["Si", 0.0, 0.0, 0.2631], ["Si", 0.25, 0.25, 0.2631], ["Si", 0.0, 0.5, 0.2631], ["Si", 0.25, 0.75, 0.2631], ["Si", 0.5, 0.0, 0.2631], ["Si", 0.75, 0.25, 0.2631], ["Si", 0.5, 0.5, 0.2631], ["Si", 0.75, 0.75, 0.2631], ["Si", 0.125, 0.375, 0.2192], ["Si", 0.375, 0.125, 0.2192], ["Si", 0.125, 0.875, 0.2192], ["Si", 0.375, 0.625, 0.2192], ["Si", 0.625, 0.375, 0.2192], ["Si", 0.875, 0.125, 0.2192], ["Si", 0.625, 0.875, 0.2192], ["Si", 0.875, 0.625, 0.2192], ["Si", 0.0, 0.25, 0.1754], ["Si", 0.25, 0.0, 0.1754], ["Si", 0.0, 0.75, 0.1754], ["Si", 0.25, 0.5, 0.1754], ["Si", 0.5, 0.25, 0.1754], ["Si", 0.75, 0.0, 0.1754], ["Si", 0.5, 0.75, 0.1754], ["Si", 0.75, 0.5, 0.1754], ["Si", 0.125, 0.125, 0.1315], ["Si", 0.375, 0.375, 0.1315], ["Si", 0.125, 0.625, 0.1315], ["Si", 0.375, 0.875, 0.1315], ["Si", 0.625, 0.125, 0.1315], ["Si", 0.875, 0.375, 0.1315], ["Si", 0.625, 0.625, 0.1315], ["Si", 0.875, 0.875, 0.1315], ["Si", 0.9973, 0.9991, 0.0869], ["Si", 0.2576, 0.2463, 0.0876], ["Si", 0.0017, 0.4957, 0.0867], ["Si", 0.255, 0.7487, 0.0885], ["Si", 0.5051, 0.995, 0.087], ["Si", 0.7575, 0.2474, 0.0866], ["Si", 0.5021, 0.4965, 0.087], ["Si", 0.7578, 0.7479, 0.0871], ["Si", 0.1357, 0.3728, 0.0441], ["Si", 0.3847, 0.1223, 0.0427], ["Si", 0.131, 0.8754, 0.0461], ["Si", 0.3842, 0.6308, 0.0436], ["Si", 0.6334, 0.3735, 0.0435], ["Si", 0.8801, 0.1236, 0.0394], ["Si", 0.6425, 0.8798, 0.0433], ["Si", 0.8807, 0.6225, 0.0413], ["Si", 0.0358, 0.2267, 0.0003], ["Si", 0.2349, 0.0164, 0.0027], ["Si", 0.0356, 0.7311, 0.0019], ["Si", 0.2449, 0.5183, 0.0022], ["Si", 0.5341, 0.2259, 0.0007], ["Si", 0.7397, 0.0176, 0.9922], ["Si", 0.5347, 0.7378, 0.0027], ["Si", 0.7274, 0.5204, 0.9974], ["Si", 0.8023, 0.6644, 0.8403], ["O", 0.2715, 0.4718, 0.825], ["O", 0.2366, 0.9083, 0.5371], ["La", 0.518, 0.297, 0.5441], ["La", 0.4744, 0.5672, 0.8336], ["La", 0.0556, 0.568, 0.8109], ["O", 0.918, 0.7406, 0.8207], ["O", 0.0993, 0.3303, 0.5512], ["O", 0.4303, 0.852, 0.6253], ["O", 0.8631, 0.3039, 0.6225], ["Si", 0.2645, 0.3662, 0.7893], ["O", 0.729, 0.517, 0.7004], ["O", 0.9057, 0.175, 0.6928], ["O", 0.5671, 0.2213, 0.8644], ["O", 0.218, 0.7212, 0.4794], ["O", 0.7845, 0.9647, 0.9461], ["O", 0.4394, 0.6592, 0.7621], ["Si", 0.8914, 0.0229, 0.704], ["O", 0.124, 0.1172, 0.4562], ["O", 0.4821, 0.4602, 0.8982], ["La", 0.8891, 0.3551, 0.5351], ["Si", 0.8262, 0.6327, 0.7086], ["O", 0.9658, 0.9465, 0.481], ["La", 0.9726, 0.5454, 0.9289], ["O", 0.926, 0.5735, 0.742], ["O", 0.1879, 0.7385, 0.6564], ["La", 0.1308, 0.1736, 0.7367], ["La", 0.9689, 0.7399, 0.5193], ["O", 0.9963, 0.1142, 0.7892], ["O", 0.9736, 0.3744, 0.8801], ["La", 0.2312, 0.4571, 0.5145], ["O", 0.8299, 0.5187, 0.8275], ["O", 0.0728, 0.3351, 0.6704], ["La", 0.6394, 0.1655, 0.6598], ["O", 0.3407, 0.8734, 0.7553], ["La", 0.0083, 0.845, 0.637], ["O", 0.8253, 0.6751, 0.8923], ["O", 0.2791, 0.9474, 0.9584], ["O", 0.3358, 0.1497, 0.5754], ["O", 0.3549, 0.4396, 0.5733], ["O", 0.8122, 0.012, 0.749], ["Si", 0.9759, 0.2383, 0.6481], ["Si", 0.8544, 0.0798, 0.7971], ["O", 0.5134, 0.3205, 0.6424], ["O", 0.8093, 0.2074, 0.902], ["O", 0.6501, 0.8547, 0.5673], ["O", 0.1351, 0.3896, 0.7622], ["La", 0.2427, 0.1096, 0.8732], ["O", 0.8232, 0.9882, 0.8368], ["O", 0.0581, 0.1372, 0.6228], ["O", 0.0315, 0.9729, 0.7035], ["O", 0.2945, 0.2658, 0.4849], ["O", 0.55, 0.9731, 0.6935], ["La", 0.6964, 0.377, 0.8827], ["La", 0.2822, 0.2882, 0.6285], ["O", 0.4847, 0.2992, 0.9587], ["La", 0.5253, 0.2093, 0.7913], ["O", 0.303, 0.4656, 0.9576], ["O", 0.0369, 0.1241, 0.8928], ["O", 0.6057, 0.4198, 0.8047], ["La", 0.5009, 0.4557, 0.7042], ["La", 0.7603, 0.5027, 0.6207], ["O", 0.3784, 0.8722, 0.4496], ["O", 0.2663, 0.2197, 0.8035], ["O", 0.6158, 0.1202, 0.5787], ["La", 0.626, 0.6562, 0.5366], ["O", 0.3806, 0.3711, 0.7565], ["La", 0.4498, 0.9708, 0.5598], ["O", 0.841, 0.6177, 0.5622], ["La", 0.6441, 0.0422, 0.8842], ["La", 0.6075, 0.8578, 0.7675], ["O", 0.0184, 0.5239, 0.4859], ["La", 0.3526, 0.6397, 0.6133], ["Si", 0.3908, 0.3765, 0.9276], ["O", 0.9637, 0.8925, 0.5695], ["O", 0.4915, 0.8189, 0.9608], ["Si", 0.3128, 0.7363, 0.7719], ["O", 0.4066, 0.735, 0.5383], ["O", 0.3029, 0.2819, 0.9033], ["O", 0.566, 0.0094, 0.8099], ["O", 0.9054, 0.6516, 0.6634], ["O", 0.7787, 0.4652, 0.9523], ["O", 0.1318, 0.6137, 0.9874], ["O", 0.1154, 0.6589, 0.8774], ["La", 0.1219, 0.5538, 0.6956], ["O", 0.2904, 0.1404, 0.6878], ["O", 0.8711, 0.3701, 0.4524], ["Si", 0.2198, 0.7631, 0.8705], ["O", 0.1791, 0.6724, 0.5574], ["O", 0.7419, 0.7515, 0.7166], ["O", 0.1885, 0.6691, 0.7555], ["O", 0.2998, 0.7347, 0.8258], ["O", 0.6229, 0.6228, 0.4523], ["O", 0.3247, 0.7544, 0.9077], ["Si", 0.9545, 0.2426, 0.9052], ["La", 0.7611, 0.0161, 0.5269], ["O", 0.9117, 0.1547, 0.5368], ["O", 0.4675, 0.4725, 0.4871], ["O", 0.4309, 0.9742, 0.896], ["O", 0.6642, 0.7046, 0.8247], ["O", 0.6756, 0.4291, 0.5566], ["O", 0.6251, 0.6272, 0.9856], ["O", 0.1586, 0.8971, 0.8685], ["O", 0.9909, 0.7708, 0.9545], ["O", 0.7072, 0.2286, 0.4875], ["O", 0.1363, 0.1203, 0.9858], ["La", 0.111, 0.1012, 0.5469], ["O", 0.7668, 0.777, 0.4856], ["Si", 0.3853, 0.8757, 0.9306], ["La", 0.3323, 0.9376, 0.6845], ["La", 0.9454, 0.8847, 0.8911], ["O", 0.9902, 0.2909, 0.9554], ["O", 0.6247, 0.2815, 0.724], ["O", 0.8181, 0.9676, 0.6628], ["Si", 0.2632, 0.7654, 0.5285], ["La", 0.7847, 0.3885, 0.7652], ["O", 0.5839, 0.6294, 0.6187], ["La", 0.6425, 0.8304, 0.6436], ["O", 0.7687, 0.2026, 0.8004], ["O", 0.5432, 0.0125, 0.4874], ["O", 0.31, 0.4915, 0.6676], ["O", 0.6281, 0.1198, 0.9804]]}, "structure_after_r2scan_melt": {"lattice_angstrom": [[10.88, 0.0, 0.0], [0.0, 10.88, 0.0], [0.0, 0.0, 31.016]], "sites_fractional": [["Si", 0.0247, 0.015, 0.4402], ["Si", 0.2304, 0.229, 0.441], ["Si", 0.9882, 0.4848, 0.4417], ["Si", 0.2729, 0.7708, 0.4368], ["Si", 0.4849, 0.9836, 0.433], ["Si", 0.7824, 0.2718, 0.4419], ["Si", 0.518, 0.5183, 0.4375], ["Si", 0.7333, 0.7193, 0.4408], ["Si", 0.1264, 0.3741, 0.3966], ["Si", 0.3743, 0.1313, 0.3952], ["Si", 0.1279, 0.8745, 0.3941], ["Si", 0.3799, 0.6269, 0.3945], ["Si", 0.6318, 0.3739, 0.398], ["Si", 0.8821, 0.1268, 0.3971], ["Si", 0.635, 0.8729, 0.3967], ["Si", 0.8762, 0.6218, 0.3958], ["Si", 0.0029, 0.2505, 0.3518], ["Si", 0.2503, 0.0033, 0.3502], ["Si", 0.9976, 0.7509, 0.352], ["Si", 0.2483, 0.5004, 0.3518], ["Si", 0.5032, 0.2536, 0.3516], ["Si", 0.753, 0.0011, 0.3522], ["Si", 0.5043, 0.7549, 0.35], ["Si", 0.7474, 0.4993, 0.3513], ["Si", 0.125, 0.125, 0.3069], ["Si", 0.375, 0.375, 0.3069], ["Si", 0.125, 0.625, 0.3069], ["Si", 0.375, 0.875, 0.3069], ["Si", 0.625, 0.125, 0.3069], ["Si", 0.875, 0.375, 0.3069], ["Si", 0.625, 0.625, 0.3069], ["Si", 0.875, 0.875, 0.3069], ["Si", 0.0, 0.0, 0.2631], ["Si", 0.25, 0.25, 0.2631], ["Si", 0.0, 0.5, 0.2631], ["Si", 0.25, 0.75, 0.2631], ["Si", 0.5, 0.0, 0.2631], ["Si", 0.75, 0.25, 0.2631], ["Si", 0.5, 0.5, 0.2631], ["Si", 0.75, 0.75, 0.2631], ["Si", 0.125, 0.375, 0.2192], ["Si", 0.375, 0.125, 0.2192], ["Si", 0.125, 0.875, 0.2192], ["Si", 0.375, 0.625, 0.2192], ["Si", 0.625, 0.375, 0.2192], ["Si", 0.875, 0.125, 0.2192], ["Si", 0.625, 0.875, 0.2192], ["Si", 0.875, 0.625, 0.2192], ["Si", 0.0, 0.25, 0.1754], ["Si", 0.25, 0.0, 0.1754], ["Si", 0.0, 0.75, 0.1754], ["Si", 0.25, 0.5, 0.1754], ["Si", 0.5, 0.25, 0.1754], ["Si", 0.75, 0.0, 0.1754], ["Si", 0.5, 0.75, 0.1754], ["Si", 0.75, 0.5, 0.1754], ["Si", 0.125, 0.125, 0.1315], ["Si", 0.375, 0.375, 0.1315], ["Si", 0.125, 0.625, 0.1315], ["Si", 0.375, 0.875, 0.1315], ["Si", 0.625, 0.125, 0.1315], ["Si", 0.875, 0.375, 0.1315], ["Si", 0.625, 0.625, 0.1315], ["Si", 0.875, 0.875, 0.1315], ["Si", 0.9975, 0.9979, 0.0882], ["Si", 0.2542, 0.2448, 0.0857], ["Si", 0.9984, 0.4932, 0.0849], ["Si", 0.2538, 0.747, 0.0892], ["Si", 0.5041, 0.9961, 0.0854], ["Si", 0.7512, 0.2484, 0.087], ["Si", 0.4985, 0.498, 0.0877], ["Si", 0.7534, 0.7478, 0.0857], ["Si", 0.1294, 0.3692, 0.0394], ["Si", 0.3739, 0.1107, 0.0396], ["Si", 0.1177, 0.8629, 0.0474], ["Si", 0.3682, 0.6154, 0.0438], ["Si", 0.6202, 0.3695, 0.0418], ["Si", 0.8733, 0.1185, 0.0424], ["Si", 0.629, 0.8744, 0.0386], ["Si", 0.8661, 0.6175, 0.0399], ["Si", 0.0165, 0.217, 0.9992], ["Si", 0.2169, 0.9991, 0.0014], ["Si", 0.0204, 0.7211, 0.0004], ["Si", 0.2324, 0.5154, 0.9946], ["Si", 0.5176, 0.2249, 1.0], ["Si", 0.7357, 0.0249, 0.9932], ["Si", 0.5105, 0.7246, 0.003], ["Si", 0.7163, 0.5134, 0.9961], ["Si", 0.6491, 0.6479, 0.836], ["O", 0.044, 0.1249, 0.6922], ["O", 0.9843, 0.1408, 0.5599], ["La", 0.5137, 0.261, 0.5175], ["La", 0.4666, 0.5663, 0.907], ["La", 0.07, 0.7264, 0.6911], ["O", 0.7753, 0.5731, 0.8241], ["O", 0.0262, 0.5442, 0.6419], ["O", 0.915, 0.1595, 0.7659], ["O", 0.6656, 0.6834, 0.6154], ["Si", 0.9515, 0.0608, 0.7276], ["O", 0.5873, 0.4185, 0.7301], ["O", 0.194, 0.0763, 0.6217], ["O", 0.1192, 0.6282, 0.5685], ["O", 0.2337, 0.7307, 0.4853], ["O", 0.1024, 0.1306, 0.8823], ["O", 0.8527, 0.2531, 0.6366], ["Si", 0.4144, 0.3488, 0.6234], ["O", 0.1331, 0.1169, 0.4564], ["O", 0.4712, 0.9791, 0.8139], ["La", 0.2674, 0.0955, 0.7], ["Si", 0.7812, 0.7765, 0.622], ["O", 0.9603, 0.9458, 0.481], ["La", 0.8944, 0.6346, 0.8988], ["O", 0.9277, 0.6489, 0.7531], ["O", 0.0985, 0.8678, 0.6366], ["La", 0.2837, 0.049, 0.8431], ["La", 0.005, 0.753, 0.5216], ["O", 0.5359, 0.2595, 0.6247], ["O", 0.144, 0.3813, 0.7406], ["La", 0.2745, 0.5257, 0.5256], ["O", 0.6418, 0.6804, 0.8878], ["O", 0.0819, 0.6442, 0.8552], ["La", 0.4478, 0.8187, 0.7651], ["O", 0.7002, 0.8517, 0.7305], ["La", 0.931, 0.0449, 0.6195], ["O", 0.6478, 0.7778, 0.8106], ["O", 0.2416, 0.9153, 0.9574], ["O", 0.5173, 0.6628, 0.7101], ["O", 0.5881, 0.8809, 0.5518], ["O", 0.6723, 0.1919, 0.766], ["Si", 0.0248, 0.5268, 0.5898], ["Si", 0.7907, 0.1639, 0.7967], ["O", 0.9947, 0.9282, 0.7428], ["O", 0.7863, 0.9931, 0.9456], ["O", 0.2627, 0.6396, 0.6856], ["O", 0.8602, 0.7253, 0.6625], ["La", 0.1367, 0.3241, 0.8982], ["O", 0.7876, 0.0389, 0.8246], ["O", 0.2818, 0.7494, 0.8115], ["O", 0.3182, 0.2986, 0.6618], ["O", 0.4213, 0.6622, 0.5546], ["O", 0.7229, 0.1066, 0.5715], ["La", 0.7941, 0.2983, 0.9045], ["La", 0.0167, 0.3531, 0.6764], ["O", 0.4683, 0.2707, 0.9531], ["La", 0.5672, 0.3585, 0.801], ["O", 0.5586, 0.3827, 0.8862], ["O", 0.1438, 0.3546, 0.8226], ["O", 0.4509, 0.4872, 0.6391], ["La", 0.9597, 0.4633, 0.7968], ["La", 0.6887, 0.2601, 0.6917], ["O", 0.3767, 0.8817, 0.447], ["O", 0.3594, 0.3656, 0.7794], ["O", 0.4026, 0.0951, 0.5519], ["La", 0.6386, 0.6128, 0.5436], ["O", 0.3613, 0.2354, 0.8769], ["La", 0.3857, 0.8733, 0.53], ["O", 0.7842, 0.7543, 0.4891], ["La", 0.6199, 0.9465, 0.8666], ["La", 0.867, 0.8247, 0.7933], ["O", 0.0486, 0.551, 0.4828], ["La", 0.4289, 0.704, 0.6413], ["Si", 0.4912, 0.2521, 0.9009], ["O", 0.8904, 0.5446, 0.5657], ["O", 0.4383, 0.7649, 0.9577], ["Si", 0.6988, 0.955, 0.6944], ["O", 0.3464, 0.8867, 0.6126], ["O", 0.9637, 0.2568, 0.9521], ["O", 0.8005, 0.2905, 0.8248], ["O", 0.8565, 0.8311, 0.5809], ["O", 0.7661, 0.4693, 0.9496], ["O", 0.2848, 0.4738, 0.9481], ["O", 0.2913, 0.7278, 0.8977], ["La", 0.3725, 0.4826, 0.7135], ["O", 0.5996, 0.1551, 0.8896], ["O", 0.8831, 0.3794, 0.4578], ["Si", 0.1929, 0.7458, 0.853], ["O", 0.1691, 0.9179, 0.556], ["O", 0.7199, 0.9077, 0.6437], ["O", 0.82, 0.049, 0.6987], ["O", 0.8689, 0.8301, 0.8681], ["O", 0.6196, 0.6253, 0.4545], ["O", 0.1204, 0.6152, 0.9866], ["Si", 0.2187, 0.3131, 0.78], ["La", 0.8393, 0.3132, 0.5594], ["O", 0.0699, 0.3864, 0.578], ["O", 0.4586, 0.4656, 0.4816], ["O", 0.4141, 0.9436, 0.9005], ["O", 0.5253, 0.5702, 0.8263], ["O", 0.6462, 0.4051, 0.546], ["O", 0.6012, 0.6135, 0.9838], ["O", 0.1436, 0.8849, 0.8627], ["O", 0.9732, 0.7778, 0.955], ["O", 0.5427, 0.0372, 0.4775], ["O", 0.1182, 0.1064, 0.9853], ["La", 0.1916, 0.1883, 0.5546], ["O", 0.5851, 0.0485, 0.6866], ["Si", 0.3426, 0.8439, 0.9279], ["La", 0.5466, 0.043, 0.6062], ["La", 0.9877, 0.9658, 0.9103], ["O", 0.9476, 0.4308, 0.8786], ["O", 0.8484, 0.411, 0.7182], ["O", 0.3537, 0.3512, 0.5739], ["Si", 0.2031, 0.9322, 0.6068], ["La", 0.731, 0.6055, 0.712], ["O", 0.7329, 0.2146, 0.487], ["La", 0.7437, 0.9818, 0.5125], ["O", 0.2295, 0.1636, 0.7748], ["O", 0.2762, 0.2831, 0.4878], ["O", 0.3281, 0.9131, 0.714], ["O", 0.6319, 0.1334, 0.9875]]}, "structure_after_r2scan": {"lattice_angstrom": [[10.88, 0.0, 0.0], [0.0, 10.88, 0.0], [0.0, 0.0, 31.016]], "sites_fractional": [["Si", 0.0219, 0.0183, 0.4415], ["Si", 0.2255, 0.2304, 0.442], ["Si", 0.9873, 0.4866, 0.4413], ["Si", 0.2733, 0.7736, 0.4371], ["Si", 0.4877, 0.9856, 0.4336], ["Si", 0.7831, 0.2764, 0.4419], ["Si", 0.5195, 0.5193, 0.4382], ["Si", 0.7319, 0.7248, 0.4414], ["Si", 0.1234, 0.3735, 0.3968], ["Si", 0.3719, 0.1301, 0.3956], ["Si", 0.1264, 0.8791, 0.3956], ["Si", 0.3768, 0.6254, 0.3948], ["Si", 0.6322, 0.3757, 0.3972], ["Si", 0.8821, 0.1294, 0.3973], ["Si", 0.6322, 0.8722, 0.3951], ["Si", 0.8756, 0.6229, 0.3966], ["Si", 0.0018, 0.2513, 0.3507], ["Si", 0.2508, 0.002, 0.3506], ["Si", 0.9999, 0.7508, 0.3523], ["Si", 0.2495, 0.4985, 0.352], ["Si", 0.5023, 0.2529, 0.3523], ["Si", 0.7548, 0.0032, 0.3523], ["Si", 0.5022, 0.7507, 0.3506], ["Si", 0.7512, 0.501, 0.351], ["Si", 0.125, 0.125, 0.3069], ["Si", 0.375, 0.375, 0.3069], ["Si", 0.125, 0.625, 0.3069], ["Si", 0.375, 0.875, 0.3069], ["Si", 0.625, 0.125, 0.3069], ["Si", 0.875, 0.375, 0.3069], ["Si", 0.625, 0.625, 0.3069], ["Si", 0.875, 0.875, 0.3069], ["Si", 0.0, 0.0, 0.2631], ["Si", 0.25, 0.25, 0.2631], ["Si", 0.0, 0.5, 0.2631], ["Si", 0.25, 0.75, 0.2631], ["Si", 0.5, 0.0, 0.2631], ["Si", 0.75, 0.25, 0.2631], ["Si", 0.5, 0.5, 0.2631], ["Si", 0.75, 0.75, 0.2631], ["Si", 0.125, 0.375, 0.2192], ["Si", 0.375, 0.125, 0.2192], ["Si", 0.125, 0.875, 0.2192], ["Si", 0.375, 0.625, 0.2192], ["Si", 0.625, 0.375, 0.2192], ["Si", 0.875, 0.125, 0.2192], ["Si", 0.625, 0.875, 0.2192], ["Si", 0.875, 0.625, 0.2192], ["Si", 0.0, 0.25, 0.1754], ["Si", 0.25, 0.0, 0.1754], ["Si", 0.0, 0.75, 0.1754], ["Si", 0.25, 0.5, 0.1754], ["Si", 0.5, 0.25, 0.1754], ["Si", 0.75, 0.0, 0.1754], ["Si", 0.5, 0.75, 0.1754], ["Si", 0.75, 0.5, 0.1754], ["Si", 0.125, 0.125, 0.1315], ["Si", 0.375, 0.375, 0.1315], ["Si", 0.125, 0.625, 0.1315], ["Si", 0.375, 0.875, 0.1315], ["Si", 0.625, 0.125, 0.1315], ["Si", 0.875, 0.375, 0.1315], ["Si", 0.625, 0.625, 0.1315], ["Si", 0.875, 0.875, 0.1315], ["Si", 0.996, 0.0003, 0.0886], ["Si", 0.2505, 0.2496, 0.0859], ["Si", 0.9987, 0.4965, 0.085], ["Si", 0.2511, 0.7492, 0.0892], ["Si", 0.5014, 0.9959, 0.0862], ["Si", 0.7489, 0.253, 0.0863], ["Si", 0.499, 0.4981, 0.0872], ["Si", 0.7504, 0.7526, 0.0864], ["Si", 0.1271, 0.3712, 0.0389], ["Si", 0.3709, 0.1156, 0.0421], ["Si", 0.1195, 0.8689, 0.0478], ["Si", 0.3692, 0.622, 0.0447], ["Si", 0.6202, 0.3751, 0.0405], ["Si", 0.8731, 0.1232, 0.0434], ["Si", 0.631, 0.8787, 0.0393], ["Si", 0.8703, 0.6258, 0.0415], ["Si", 0.0178, 0.2184, 0.9986], ["Si", 0.2195, 0.0035, 0.0023], ["Si", 0.0235, 0.7304, 0.0008], ["Si", 0.2328, 0.5214, 0.9959], ["Si", 0.5143, 0.2212, 0.0001], ["Si", 0.7374, 0.0269, 0.9941], ["Si", 0.5101, 0.7317, 0.0035], ["Si", 0.7196, 0.5277, 0.9973], ["Si", 0.655, 0.6624, 0.84], ["O", 0.0486, 0.1383, 0.6943], ["O", 0.9588, 0.1368, 0.5594], ["La", 0.5154, 0.26, 0.5196], ["La", 0.4667, 0.5781, 0.9084], ["La", 0.0673, 0.7334, 0.6922], ["O", 0.7903, 0.601, 0.8325], ["O", 0.0249, 0.5549, 0.6414], ["O", 0.9234, 0.1777, 0.7667], ["O", 0.6653, 0.6982, 0.6177], ["Si", 0.959, 0.0764, 0.7298], ["O", 0.5766, 0.4299, 0.7348], ["O", 0.1856, 0.0887, 0.6193], ["O", 0.1276, 0.6257, 0.5678], ["O", 0.2338, 0.7363, 0.4861], ["O", 0.1231, 0.1391, 0.8844], ["O", 0.8514, 0.2563, 0.6365], ["Si", 0.3791, 0.3581, 0.6279], ["O", 0.1266, 0.1212, 0.4592], ["O", 0.4824, 0.0011, 0.8147], ["La", 0.2755, 0.1206, 0.6973], ["Si", 0.7791, 0.7944, 0.6228], ["O", 0.9585, 0.9481, 0.4815], ["La", 0.8939, 0.653, 0.9029], ["O", 0.9253, 0.6621, 0.7534], ["O", 0.0971, 0.8797, 0.6379], ["La", 0.2883, 0.0603, 0.8383], ["La", 0.0063, 0.7557, 0.5225], ["O", 0.4741, 0.2458, 0.6409], ["O", 0.1315, 0.4065, 0.7452], ["La", 0.2785, 0.5308, 0.5235], ["O", 0.6412, 0.7013, 0.8909], ["O", 0.0853, 0.6619, 0.8466], ["La", 0.4626, 0.8429, 0.7627], ["O", 0.7046, 0.8636, 0.7305], ["La", 0.9372, 0.0528, 0.6237], ["O", 0.6497, 0.7872, 0.8115], ["O", 0.2439, 0.9228, 0.9575], ["O", 0.517, 0.6791, 0.708], ["O", 0.5826, 0.893, 0.5561], ["O", 0.6798, 0.2082, 0.7672], ["Si", 0.0228, 0.5352, 0.5892], ["Si", 0.7986, 0.1827, 0.7977], ["O", 0.0003, 0.9431, 0.7457], ["O", 0.7917, 0.0015, 0.9468], ["O", 0.2619, 0.662, 0.6839], ["O", 0.8622, 0.7457, 0.6623], ["La", 0.1469, 0.3332, 0.9006], ["O", 0.7935, 0.0557, 0.8247], ["O", 0.295, 0.7664, 0.8099], ["O", 0.2656, 0.3425, 0.6632], ["O", 0.4266, 0.6648, 0.5548], ["O", 0.6693, 0.1444, 0.5664], ["La", 0.7967, 0.3186, 0.9053], ["La", 0.0162, 0.3662, 0.6755], ["O", 0.452, 0.2541, 0.9536], ["La", 0.5551, 0.3589, 0.804], ["O", 0.5672, 0.3938, 0.8968], ["O", 0.1438, 0.3619, 0.8263], ["O", 0.4447, 0.4882, 0.6412], ["La", 0.9691, 0.4858, 0.8035], ["La", 0.6815, 0.2799, 0.6931], ["O", 0.3826, 0.8791, 0.4478], ["O", 0.3524, 0.3853, 0.781], ["O", 0.3876, 0.1035, 0.5516], ["La", 0.6444, 0.6214, 0.5443], ["O", 0.3798, 0.2532, 0.8717], ["La", 0.3856, 0.8852, 0.5296], ["O", 0.7792, 0.7619, 0.4896], ["La", 0.6267, 0.9601, 0.8679], ["La", 0.8732, 0.8344, 0.796], ["O", 0.0525, 0.5556, 0.481], ["La", 0.4293, 0.7043, 0.6368], ["Si", 0.4982, 0.2594, 0.903], ["O", 0.8917, 0.569, 0.5656], ["O", 0.4391, 0.7734, 0.9578], ["Si", 0.7056, 0.9711, 0.6958], ["O", 0.3434, 0.8993, 0.6133], ["O", 0.9668, 0.2582, 0.9514], ["O", 0.8072, 0.3075, 0.8273], ["O", 0.8509, 0.848, 0.5804], ["O", 0.779, 0.4937, 0.951], ["O", 0.2898, 0.4819, 0.9494], ["O", 0.286, 0.7407, 0.8964], ["La", 0.3691, 0.5058, 0.7161], ["O", 0.6108, 0.1693, 0.8907], ["O", 0.8845, 0.3821, 0.4584], ["Si", 0.198, 0.7607, 0.849], ["O", 0.1678, 0.9242, 0.556], ["O", 0.722, 0.927, 0.6439], ["O", 0.8282, 0.0609, 0.7014], ["O", 0.8736, 0.8446, 0.871], ["O", 0.6208, 0.625, 0.4548], ["O", 0.1221, 0.6221, 0.9864], ["Si", 0.2126, 0.3298, 0.7813], ["La", 0.8325, 0.3169, 0.5609], ["O", 0.0531, 0.3887, 0.5798], ["O", 0.4618, 0.4668, 0.4824], ["O", 0.4159, 0.9516, 0.8988], ["O", 0.5413, 0.5692, 0.8308], ["O", 0.6452, 0.4172, 0.549], ["O", 0.601, 0.621, 0.9835], ["O", 0.1432, 0.8979, 0.8587], ["O", 0.9809, 0.792, 0.9558], ["O", 0.5407, 0.0344, 0.4792], ["O", 0.117, 0.1054, 0.9854], ["La", 0.1789, 0.1918, 0.5516], ["O", 0.5907, 0.0623, 0.6904], ["Si", 0.344, 0.8534, 0.9266], ["La", 0.5306, 0.05, 0.6106], ["La", 0.9969, 0.981, 0.9103], ["O", 0.9586, 0.4464, 0.8836], ["O", 0.8339, 0.4298, 0.7088], ["O", 0.339, 0.3579, 0.5767], ["Si", 0.1998, 0.9411, 0.607], ["La", 0.7298, 0.6218, 0.7107], ["O", 0.7321, 0.217, 0.4862], ["La", 0.7401, 0.9923, 0.5182], ["O", 0.2282, 0.1833, 0.7719], ["O", 0.273, 0.2906, 0.4871], ["O", 0.3369, 0.9476, 0.7186], ["O", 0.6292, 0.1313, 0.988]]}, "definitions": "The barrier for holes is the channel's valence edge less the insulator's, and that for electrons is the insulator's conduction edge less the channel's. By our own rule, the glass's valence edge passes over one filled level for every 20 anions, which in oxides usually puts it 0.2 to 0.7 eV under the highest, and with nitrogen can put it further. Its conduction edge passes over up to as many empty levels that are spread over fewer than ten atoms.", "run_times": ["r²SCAN and HSE06 on the channel's crystal in our DFT code (8 atoms): 26 s on 16 vCPUs (Intel Xeon).", "melt, quench and vibrations of the glass with PET-MAD, 6 runs (98 atoms): 1,743 to 2,119 s each on 4 vCPUs (AMD EPYC).", "r²SCAN relaxation of the glass in our DFT code, 6 runs (98 atoms): 202 to 848 s each on 16 vCPUs (AMD EPYC, Intel Xeon).", "levels of the glass in our DFT code, once with HSE06 and twice with dielectric-dependent PBE0, 6 runs (98 atoms): 207 to 514 s each on 16 vCPUs (AMD EPYC).", "melt and quench of the insulator on the channel with PET-MAD, 4 runs (210 atoms): 507 to 1,157 s each on 16 vCPUs (AMD EPYC, Intel Xeon).", "r²SCAN dynamics of the stack in our DFT code, 156 runs (210 atoms): 509 to 2,394 s each on 16 vCPUs (AMD EPYC, Intel Xeon).", "r²SCAN relaxation of the stack in our DFT code, 8 runs (210 atoms): 143 to 236 s each on 16 vCPUs (AMD EPYC)."]}